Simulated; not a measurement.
{"formula": "La2AgO2", "space_group": "I4/mmm", "property": "orbital make-up of the electronic states", "method": {"name": "r²SCAN, with Löwdin's projections of the states", "program": "our DFT code", "known_error": "In our tests on 61 crystals, our DFT code and VASP agreed within 0.05 eV on a centre and 1 point on a share nine times in ten, but another choice of orbitals often changes a share by 10 to 60% of itself, and typically moves a centre by 0.1 eV, or by 0.3 for an early metal's d and 0.7 for a metal's p."}, "notes": ["Our DFT code projects the states on free atoms' orbitals, made orthogonal by Löwdin's method, and our own script averages over energy, so counts and shares are approximate.", "A shell's centre is the mean energy of the middle 80% of its filled states, over all its element's atoms, and its marks are the means around their 10% and 90% points. Its count includes its share of the bonds, so a formally empty shell has one too.", "What a shell has below the lowest energy that is counted, as in the 2s bands of N, O and F, is left out, so its count can be short.", "Energies are from the Fermi level, and states are counted down to −12 eV. A shell may have gaps between its marks, so its centre is a mean and needn't be a level. Weight in a distant band can pull a mark far out, and the centre too.", "Densities of states are of both spins, and are converged to about 5%, except beside narrow peaks and in dips. Those at the Fermi level are averaged over about 0.1 eV, so beside a steep edge they take in its tail.", "The rest of the states lies in shells that aren't named, such as most elements' outer s, or in no orbital, as between the atoms. Most metals' empty p shells aren't projected on, so their neighbours' counts and shares take in part of that weight.", "The d shell of La is wide enough to take in part of the neighbours' states, so its weight in the filled states and at the Fermi level can be too high.", "The f shell of La is empty in the free atom, so its count is mixed in from other states, and its weight in the filled states and at the Fermi level depends much on the projection."], "values": {"filled_shells": {"Ag 4d": {"electrons_per_atom": 9.8, "centre_eV": -4.79, "lower_mark_eV": -5.1, "upper_mark_eV": -4.6}, "La 5d": {"electrons_per_atom": 1.4, "centre_eV": -4.26, "lower_mark_eV": -5.7, "upper_mark_eV": -0.3}, "La 4f": {"electrons_per_atom": 0.2, "centre_eV": -4.19, "lower_mark_eV": -5.5, "upper_mark_eV": -0.7}, "O 2p": {"electrons_per_atom": 4.7, "centre_eV": -5.02, "lower_mark_eV": -5.7, "upper_mark_eV": -4.1}}, "states_at_the_fermi_level_per_eV_per_atom": 0.3, "mean_states_per_eV_per_atom_in_ranges_from_the_fermi_level": {"−1.5 to 0 eV": 0.14, "−0.3 to 0 eV": 0.43, "0 to 0.3 eV": 0.28, "0 to 1.5 eV": 0.54}, "shares_at_the_fermi_level_percent": {"La 5d": 52, "La 4f": 8, "O 2p": 4, "Ag 4d": 1, "the rest": 35}, "states_at_the_fermi_level_per_eV_per_atom_of_its_element": {"Ag 4d": 0.016, "La 5d": 0.4, "La 4f": 0.058, "O 2p": 0.028}}, "structure": {"cell": {"a": 4.131, "c": 12.884}, "sites": [["Ag", "2a", 0, 0, 0], ["La", "4e", 0, 0, 0.3423], ["O", "4d", 0, 0.5, 0.25]], "relaxed_in": "r²SCAN", "starting_structure": "a calculated one from the Alexandria database"}, "ground_state": {"method": "r²SCAN", "program": "our DFT code", "energy_above_hull_meV_per_atom": 0, "magnetic_order": "none"}, "notes_on_the_results": {"notes": ["Within 1.5 eV of the Fermi level the density of states, per eV and atom and averaged over about 0.1 eV, is highest (0.88) at +1.00 eV. It stays above half of that from +0.43 to +1.33 eV. Unaveraged, it is under 0.002, as in a gap or a very light band, from about −1.40 to −0.60 eV."]}, "run_times": {"this_property": ["Our DFT code, r²SCAN single point with density of states (5 atoms, 9×9×9 k-mesh, 17×17×17 k-mesh for the density of states): 7 s on 16 vCPUs (AMD EPYC)."]}}